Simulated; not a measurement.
{"formula": "K3Tb2ErS6", "space_group": "C2/m", "property": "relaxed structure and formation energy", "method": {"name": "r²SCAN+rVV10", "program": "our DFT code"}, "notes": ["A learned potential took the relaxation's first steps, and DFT finished it. No distortion of lower symmetry was looked for, except any that an order of spins or orbitals brings, so the crystal may be unstable against one.", "The hull is built from a list of measured and predicted phases of these elements, in the same method. Most of those were relaxed by a learned potential and then loosely by DFT, which in a few left the potential's cell as it was.", "A label such as K1 counts that element's sites, in the structure's order.", "The formation energy is relative to bcc K, hcp Tb (taken without spin, though weak 5d moments would lower that metal by about 20 meV per atom in r²SCAN with 4f frozen), hcp Er (taken without spin, though weak 5d moments would lower that metal by about 20 meV per atom in r²SCAN with 4f frozen) and orthorhombic S₈.", "Our list of phases has no other structure of this formula, so none was compared.", "Tb and Er are calculated as trivalent, with their 4f electrons held in the core, so those moments and levels are left out. Their PAW files are pslibrary's, regenerated with an added f projector that was set by agreement with VASP.", "Holding 4f in the core leaves false steps in formation energy from one lanthanide to the next. The energy above the hull mostly cancels these steps. A frozen 4f shell overstates the lanthanides' contraction. In our r²SCAN tests against measured cells, insulators' volumes were typically 2% too large with Pr or Nd and 1 to 2% too small with Dy to Tm, against 0.5% too large with Y, La or Lu.", "The gap in r²SCAN+rVV10 is usually too narrow, but the 4f levels that are left out, above all Pr's and Tb's, can really lie inside a wide gap, and make the real one narrower still."], "values": {"formation_energy_eV_per_atom": -2.203, "energy_above_hull_meV_per_atom": 1, "band_gap_eV": 2.62, "gap_is_direct": false, "least_direct_gap_eV": 3.02, "density_g_per_cm3": 4.33, "volume_Å3_per_atom": 25.39, "magnetic_order_without_4f_moments": "none", "dimensions_of_bonding": 3, "is_polar": false, "nearest_neighbours_Å": {"Er–S": 2.73, "Tb–S": 2.76, "K–S": 3.15}, "neighbours": {"K1": "6 S (4 at 3.15 and 2 at 3.18 Å) [KS₆ octahedron, angles 78 to 102°]", "K2": "6 S (2 at 3.15, 2 at 3.16 and 2 at 3.18 Å) [KS₆ octahedron, angles 78 to 101°]", "Tb": "6 S at 2.76 Å [TbS₆ octahedron, angles 85 to 94°]", "Er": "6 S at 2.73 Å [ErS₆ octahedron, angles 87 to 93°]", "S1": "1 Er at 2.73 Å, 2 Tb at 2.76 Å and 3 K (2 at 3.16 and 1 at 3.18 Å)", "S2": "1 Er at 2.73 Å, 2 Tb at 2.76 Å and 3 K (2 at 3.15 and 1 at 3.18 Å)"}, "lowest_mixture_of_other_formulas": [{"formula": "KTbS2", "space_group": "R-3m", "share_of_atoms": 0.667, "formation_energy_eV_per_atom": -2.202, "structure_is_from": "the Materials Project"}, {"formula": "KErS2", "space_group": "R-3m", "share_of_atoms": 0.333, "formation_energy_eV_per_atom": -2.207, "structure_is_from": "the Materials Project"}], "energy_above_that_mixture_meV_per_atom": 1}, "structure": {"cell": {"a": 6.958, "b": 12.053, "c": 7.628, "beta": 107.71}, "sites": [["K", "2a", 0, 0, 0], ["K", "4g", 0, 0.3328, 0], ["Tb", "4h", 0, 0.1666, 0.5], ["Er", "2d", 0, 0.5, 0.5], ["S", "4i", 0.2383, 0, 0.7043], ["S", "8j", 0.233, 0.3351, 0.7041]], "relaxed_in": "r²SCAN+rVV10", "before_relaxation": {"source": "a calculated one from the Alexandria database", "space_group": "C2/m", "cell": {"a": 7.021, "b": 12.16, "c": 7.733, "beta": 107.62}, "sites": [["K", "2a", 0, 0, 0], ["K", "4g", 0, 0.3329, 0], ["Tb", "4h", 0, 0.1666, 0.5], ["Er", "2d", 0, 0.5, 0.5], ["S", "4i", 0.2371, 0, 0.7016], ["S", "8j", 0.2323, 0.3349, 0.7016]]}}, "notes_on_the_results": {"notes": ["Through its 6 S, Tb shares edges with 3 Tb and 3 Er. Through its 6 S, Er shares edges with 6 Tb. That count leaves out K.", "No moments survive from a start with parallel spins.", "The band gap is indirect, from Γ to the zone-boundary point k = (0, 1, 0). The least direct gap lies at a point near k = (0, 0.89, 0). Here k is in the reciprocal axes of the conventional cell."], "on_the_method": {"known_error": "On compounds with a large volume per atom in our tests, it missed measured formation enthalpies by 0.06 eV per atom and volumes by 1.7% on average. Its competing phases and elements may have used any of our builds. Put on one zero, their energies agreed within 0.13 meV per atom in nine of ten, but about one magnetic run in fifty ended in another state."}}, "run_times": {"relaxation_and_ground_state": ["The learned potential PET-OMat, first guess at the structure, which DFT may not use (12 atoms): 6 s on 4 vCPUs (AMD EPYC).", "Our DFT code, r²SCAN+rVV10 single point (12 atoms, 32 k-points, spin-polarised): 29 s on 4 vCPUs (Intel Xeon).", "Our DFT code, r²SCAN+rVV10 single point (12 atoms, 135 k-points): 10 s on 16 vCPUs (Intel Xeon).", "Our DFT code, r²SCAN+rVV10 relaxation (12 atoms, 32 k-points, 5 steps): 14 s on 16 vCPUs (Intel Xeon).", "Our DFT code, r²SCAN+rVV10 single point with band energies, 2 runs (12 atoms, 40 k-points): 12 s (bands at 77 k-points) and 15 s (bands at 34 k-points) on 16 vCPUs (Intel Xeon).", "Our DFT code, r²SCAN+rVV10 single point with band energies (12 atoms, 40 k-points, bands at 18 k-points): 21 s on 4 vCPUs (Intel Xeon).", "Together these used 17 vCPU-minutes."]}}